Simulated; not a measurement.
{"formula": "Ag3CuCl8", "space_group": "C2/m", "property": "electric field gradients and quadrupole couplings", "method": {"name": "r²SCAN+U+rVV10 (U = 3 eV on Cu)", "program": "dft", "known_error": "In our tests on 74 crystals, none a known magnet or with a U, 83 quadrupole couplings lay typically 10% from the measured ones, but small ones can be far off, and in four salts with nearly degenerate d orbitals Fe's Mössbauer splittings were mostly 1.6 to 3 times too large."}, "notes": ["The gradients are for atoms at rest. Vzz is the tensor's principal value of largest size. A coupling is the size of eQVzz/h, for the isotope's tabulated quadrupole moment Q (Stone, IAEA, INDC(NDS)-0833, 2021). A site's number counts its element's sites in the structure's order.", "The remaining notes are on the crystal's structure and ground state.", "r²SCAN+U+rVV10 can choose the wrong magnetic order, or give one to a crystal that really has none.", "Where Cu is beyond divalent, the gap and the moments can be false: r²SCAN with a U gave both to LaCuO₃, whose films are paramagnetic metals (Wang et al., arXiv:2504.07369, 2025)."], "caution": "The crystal's structure or ground state is in some doubt; see the notes after the results.", "structure": {"cell": {"a": 13.224, "b": 6.984, "c": 6.759, "beta": 116.28}, "sites": [["Ag", "2a", 0, 0, 0], ["Ag", "4f", 0.25, 0.25, 0.5], ["Cu", "2b", 0, 0.5, 0], ["Cl", "4i", 0.2521, 0, 0.2478], ["Cl", "4i", 0.2491, 0, 0.7543], ["Cl", "8j", -0.0053, 0.2676, 0.2337]], "relaxed_in": "r²SCAN+U+rVV10 (U = 3 eV on Cu)", "starting_structure": "a calculated one from the Alexandria database"}, "values": {"sites": {"Ag1": {"Vzz_1e21_V_per_m2": -6.08, "asymmetry": 0.67}, "Ag2": {"Vzz_1e21_V_per_m2": -4.71, "asymmetry": 0.08}, "Cu": {"Vzz_1e21_V_per_m2": -13.1, "asymmetry": 0.02, "Vzz_axis": "at 90° to its shortest bond (to Cl)", "isotope": "63Cu", "quadrupole_coupling_size_MHz": 69.5, "highest_NQR_line_MHz": 34.7}, "Cl1": {"Vzz_1e21_V_per_m2": -13.8, "asymmetry": 0.03, "isotope": "35Cl", "quadrupole_coupling_size_MHz": 27.2, "highest_NQR_line_MHz": 13.6}, "Cl2": {"Vzz_1e21_V_per_m2": -13.8, "asymmetry": 0.03, "isotope": "35Cl", "quadrupole_coupling_size_MHz": 27.3, "highest_NQR_line_MHz": 13.7}, "Cl3": {"Vzz_1e21_V_per_m2": -12.8, "asymmetry": 0.35, "isotope": "35Cl", "quadrupole_coupling_size_MHz": 25.3, "highest_NQR_line_MHz": 12.9}}}, "ground_state": {"method": "r²SCAN+U+rVV10", "program": "dft", "energy_above_hull_meV_per_atom": 3, "magnetic_order": "antiferromagnetic"}, "notes_on_the_results": {"notes": ["By Löwdin's projections, Cu's d orbitals hold 9.42 electrons, and dxy + dx²−y² − (dxz + dyz)/2 − dz² is −0.54, with z along the axis of Vzz. These counts move charge from anions to cations, so they compare only between sites with like neighbours, and to about 0.03 electron. A positive imbalance makes Vzz more positive, but uneven p orbitals, which aren't counted, often outweigh it.", "The gradients are those of the magnetic state, whose order, uneven filling of the orbitals or slight distortion can give a site a gradient or an asymmetry that the structure's symmetry forbids. Where it makes a site's atoms differ, the largest is given. Vzz runs from −13.8 to −13.2 at Cl1, from −13.8 to −13.1 at Cl2 and from −12.8 to −12.3 at Cl3. An NQR line leaves out the hyperfine field of that order, which would split it.", "The remaining notes are on the crystal's structure and ground state.", "In its magnetic order, a distortion shifts atoms by up to 0.01 Å, which is averaged out in the structure that is given.", "The electrons with a U may settle in several states, and this is the lowest that a search found in this cell.", "The crystal has moments on Ag, which has no U, and in our tests on such compounds the gap in r²SCAN+U+rVV10 was typically a third of HSE06's."]}, "run_times": {"this_property": ["r²SCAN+U+rVV10 single point with electric field gradients (24 atoms, 192 k-points, spin-polarised): 5.9 min on 16 vCPUs (Intel Xeon).", "r²SCAN+U+rVV10 single point (24 atoms, 192 k-points, spin-polarised): 5.0 min on 16 vCPUs (Intel Xeon).", "Together these used 2.9 vCPU-hours."]}}